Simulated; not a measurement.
{"formula": "MgB9N", "space_group": "R-3m", "property": "Seebeck coefficient against doping and temperature", "of": {"carriers": "holes"}, "method": {"name": "Boltzmann equation at a constant relaxation time, on HSE06's bands with spin–orbit coupling, as our own script fitted them to its levels and r²SCAN's", "program": "The DFT code and BoltzTraP2 26.3.1", "known_error": "In our only tests with gaps over 1 eV in r²SCAN, on three oxides and TiCoSb, whose gaps reach 2.2 eV, it fell short of all 14 measured coefficients, typically by a third."}, "notes": ["BoltzTraP2 interpolated the bands from 232 k-points that symmetry leaves distinct, and misses further points near the edges by about 1 meV.", "Each mass is that of one parabolic band with as many holes and the same conductivity or Seebeck coefficient.", "The values without an axis are for grains of all orientations side by side.", "While one sign of carrier conducts, the coefficient depends on how the relaxation time changes with energy, and not on its length. The second set of values has scattering in proportion to the density of states, which in doped crystals missed measurements by more, nearly always falling short, and sometimes had the wrong sign.", "The highest power factor is sought among the dopings of 10¹⁷ to 10²¹ per cm³ that give the coefficient the carriers' own sign, and leave the Fermi level within 0.5 eV of the gap.", "Doping only moves the Fermi level in the static crystal's bands, which is crude at 10²¹ per cm³. Phonon drag and polarons are left out, and whether the crystal can be so doped or so heated isn't calculated.", "The remaining notes are on the crystal's structure and ground state.", "The gap in r²SCAN is typically 20 to 30% too narrow, by our tests."], "structure": {"cell": {"a": 5.478, "c": 19.987}, "sites": [["Mg", "6c", 0, 0, 0.1959], ["B", "18h", 0.1059, 0.8941, 0.5361], ["B", "18h", 0.1078, 0.8922, 0.0676], ["B", "18h", 0.1562, 0.8438, 0.6827], ["N", "6c", 0, 0, 0.3004]], "relaxed_in": "r²SCAN", "starting_structure": "a measured one from the Crystallography Open Database"}, "values": {"net_doping_per_cm3": [1e+18, 1e+19, 1e+20, 1e+21], "seebeck_coefficient_microvolt_per_K": {"300 K": [534, 340, 173, 57], "600 K": [654, 456, 266, 106], "900 K": [712, 514, 319, 140]}, "seebeck_coefficient_with_scattering_by_density_of_states_microvolt_per_K": {"300 K": [453, 258, 94, 26], "600 K": [563, 366, 183, 57], "900 K": [630, 433, 242, 87]}, "seebeck_coefficient_by_axis_microvolt_per_K": {"a": {"300 K": [564, 369, 192, 60], "600 K": [672, 474, 279, 111], "900 K": [724, 526, 329, 146]}, "c": {"300 K": [512, 318, 155, 54], "600 K": [636, 438, 251, 101], "900 K": [699, 501, 306, 132]}}, "conductivity_over_relaxation_time_1e18_per_ohm_m_s": {"300 K": [0.037, 0.37, 3.8, 36], "600 K": [0.037, 0.37, 3.7, 34], "900 K": [0.035, 0.35, 3.5, 32]}, "conductivity_over_relaxation_time_by_axis_1e18_per_ohm_m_s": {"a": {"300 K": [0.023, 0.23, 2.7, 31], "600 K": [0.028, 0.28, 2.9, 29], "900 K": [0.028, 0.28, 2.9, 28]}, "c": {"300 K": [0.065, 0.64, 5.9, 47], "600 K": [0.055, 0.55, 5.3, 45], "900 K": [0.048, 0.48, 4.7, 41]}}, "fermi_level_below_the_valence_band_top_eV": {"300 K": [-0.09, -0.03, 0.05, 0.22], "600 K": [-0.24, -0.12, 0.01, 0.2], "900 K": [-0.43, -0.25, -0.06, 0.17]}, "conductivity_mass_in_electron_masses": {"300 K": [0.76, 0.76, 0.74, 0.78], "600 K": [0.76, 0.76, 0.76, 0.82], "900 K": [0.8, 0.8, 0.81, 0.88]}, "seebeck_mass_in_electron_masses": {"300 K": [1.4, 1.4, 1.6, 1.9], "600 K": [1.7, 1.7, 1.8, 1.9], "900 K": [1.8, 1.8, 1.8, 1.9]}, "highest_power_factor_over_relaxation_time_1e10_W_per_m_K2_s": {"300 K": 14, "600 K": 40, "900 K": 64}, "doping_at_that_power_factor_per_cm3": {"300 K": 3e+20, "600 K": 7e+20, "900 K": 8e+20}, "seebeck_coefficient_at_that_power_factor_microvolt_per_K": {"300 K": 106, "600 K": 131, "900 K": 154}, "gap_of_these_bands_eV": 2.37}, "ground_state": {"method": "r²SCAN", "program": "dft", "energy_above_hull_meV_per_atom": 0, "magnetic_order": "none"}, "notes_on_the_results": {"notes": ["The bands are r²SCAN's, corrected by a fit to HSE06's own levels at 48 k-points. Near the edges the fit misses a point that is left out of it by about 4 meV, on average.", "The bands have a gap of 2.37 eV, against a gap of 1.89 eV in r²SCAN with spin–orbit coupling.", "Within 0.3 eV of their top, the valence bands have maxima at the zone-boundary point k = (0, 0, 1.5) (one valley) and at the zone-boundary point k = (0.5, 0, 0.5) (3 valleys, 0.06 eV lower). Here k is in the reciprocal axes of the conventional cell. Valleys with a barrier of under 15 meV between them count as one."]}, "run_times": {"this_property": ["r²SCAN+SOC single point with band energies, 5 runs (22 atoms, 108 k-points): from 10 s (bands at 5 k-points) to 66 s (bands at 92 k-points) on 16 vCPUs, summing to 3.2 min.", "Gaussian-process model of a hybrid's correction to the bands, 3 runs: 1 to 2 s each on 4 vCPUs (AMD EPYC), summing to 5 s.", "HSE06+SOC single point with band energies, 2 runs (22 atoms, 25 k-points, light settings): 5.6 min (bands at 24 k-points) and 8.4 min (bands at 19 k-points) on 16 vCPUs.", "BoltzTraP2, band interpolation and Boltzmann transport (22 atoms, 7 bands, 232 irreducible k-points): 5 s on 4 vCPUs (AMD EPYC).", "BoltzTraP2, band interpolation and search for valleys (22 atoms, 7 bands, 232 irreducible k-points): 3 s on 4 vCPUs (AMD EPYC).", "Together these used 4.6 vCPU-hours."]}}